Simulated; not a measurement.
{"formula": "ThPt3Si", "space_group": "I4mm", "property": "relaxed structure and formation energy", "method": {"name": "r²SCAN", "program": "our DFT code", "known_error": "On alloys and other crystals with few anions or none in our tests, it missed measured formation enthalpies by 0.05 eV per atom and volumes by 1.5% on average. Its competing phases and elements may have used any of our builds. Put on one zero, their energies agreed within 0.13 meV per atom in nine of ten, but about one magnetic run in fifty ended in another state."}, "notes": ["A learned potential took the relaxation's first steps, and DFT finished it. No distortion of lower symmetry was looked for, except any that an order of spins or orbitals brings, so the crystal may be unstable against one.", "The values with spin–orbit coupling rest on a further run, with no atom moved. All the others leave it out. In our tests on ThN and ThTe, the coupling raised the formation energy by 0.01 eV per atom in our DFT code, but by 0.06 and 0.03 in VASP.", "The hull is built from a list of measured and predicted phases of these elements, in the same method. Most of those were relaxed by a learned potential and then loosely by DFT, which in a few left the potential's cell as it was.", "In our tests the cohesive energies of 22 transition metals missed by 0.4 eV per atom on average, and a compound carries its elements' errors in proportion.", "In our tests the cohesive energies of Th to Cm missed by up to 1 eV per atom.", "The states at the Fermi level are averaged over about 0.1 eV.", "A label such as Pt1 counts that element's sites, in the structure's order.", "The formation energy is relative to fcc Th, fcc Pt and diamond Si.", "Thorium has no stable isotope, so this crystal is radioactive."], "values": {"formation_energy_eV_per_atom": -1.194, "energy_above_hull_meV_per_atom": 0, "cohesive_energy_eV_per_atom": 6.72, "band_gap_eV": 0.0, "states_at_fermi_level_per_eV_per_atom": 0.36, "unenhanced_sommerfeld_coefficient_mJ_per_K2_per_mol_of_atoms": 0.84, "density_g_per_cm3": 15.29, "volume_Å3_per_atom": 18.36, "magnetic_order": "none", "formation_energy_with_spin_orbit_eV_per_atom": -1.177, "band_gap_with_spin_orbit_eV": 0.0, "states_at_fermi_level_with_spin_orbit_per_eV_per_atom": 0.34, "dimensions_of_bonding": 3, "is_polar": true, "nearest_neighbours_Å": {"Pt–Si": 2.33, "Th–Pt": 3.0}, "neighbours": {"Th": "12 Pt (4 at 3.00, 4 at 3.41 and 4 at 3.47 Å) and 4 Si at 3.23 Å", "Pt1": "1 Si at 2.33 Å, 4 Pt at 2.82 Å and 4 Th at 3.00 Å", "Pt2": "2 Si at 2.39 Å (117° apart), 6 Pt (2 at 2.82 and 4 at 2.88 Å) and 4 Th (2 at 3.41 and 2 at 3.47 Å)", "Si": "5 Pt (1 at 2.33 and 4 at 2.39 Å) and 4 Th at 3.23 Å"}, "lowest_mixture_of_other_formulas": [{"formula": "Th3Pt23Si11", "space_group": "Fm-3m", "share_of_atoms": 0.435, "formation_energy_eV_per_atom": -0.968, "structure_is_by_analogy": true}, {"formula": "ThPt2", "space_group": "I4/mmm", "share_of_atoms": 0.388, "formation_energy_eV_per_atom": -1.327, "structure_is_from": "the Materials Project"}, {"formula": "ThPt2Si2", "space_group": "P4/nmm", "share_of_atoms": 0.176, "formation_energy_eV_per_atom": -1.191, "structure_is_from": "the Materials Project"}], "energy_above_that_mixture_meV_per_atom": -47}, "structure": {"cell": {"a": 4.072, "c": 11.073}, "sites": [["Th", "2a", 0, 0, 0], ["Pt", "2a", 0, 0, 0.4228], ["Pt", "4b", 0, 0.5, 0.2465], ["Si", "2a", 0, 0, 0.6331]], "relaxed_in": "r²SCAN", "before_relaxation": {"source": "a calculated one from the Alexandria database", "space_group": "I4mm", "cell": {"a": 4.088, "c": 11.133}, "sites": [["Th", "2a", 0, 0, 0], ["Pt", "2a", 0, 0, 0.4223], ["Pt", "4b", 0, 0.5, 0.2464], ["Si", "2a", 0, 0, 0.6321]]}}, "notes_on_the_results": {"notes": ["Another structure of this formula, one built by analogy with a form of CePt₃Si, in space group P4mm, lies 3 meV per atom below the crystal, which counts as a tie, and has nearly the same volume.", "No lower state came from starting with parallel spins."]}, "run_times": {"relaxation_and_ground_state": ["The learned potential PET-MAD, first guess at the structure, which DFT may not use (5 atoms): 13 s on 4 vCPUs (AMD EPYC).", "Our DFT code, r²SCAN single point, 5 runs (5 atoms): from 6 s (400 k-points, light settings) to 20 s (972 k-points) on 4 vCPUs (Intel Xeon), summing to 69 s.", "Our DFT code, r²SCAN relaxation, 2 runs (5 atoms): 14 s (400 k-points, 5 steps) and 32 s (972 k-points, 4 steps) on 4 vCPUs (Intel Xeon).", "Our DFT code, r²SCAN single point with band energies (5 atoms, 512 k-points, bands at 210 k-points): 19 s on 4 vCPUs (Intel Xeon).", "Our DFT code, r²SCAN single point with density of states (5 atoms, 243 k-points, 1,944-point k-mesh for the density of states): 15 s on 4 vCPUs (Intel Xeon).", "Our DFT code, r²SCAN+SOC single point with density of states (5 atoms, 243 k-points, 1,944-point k-mesh for the density of states): 16 s on 16 vCPUs (Intel Xeon).", "Together these used 15 vCPU-minutes."]}}